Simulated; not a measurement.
{"formula": "ScHf3Sn2C2", "space_group": "P3m1", "property": "plasma frequency and Fermi velocity", "method": {"name": "r²SCAN", "program": "The DFT code and BoltzTraP2 26.3.1", "known_error": "In our tests on 28 metals, its plasma frequencies missed the measured ones by 13% in the median and were mostly too high, most of all in the magnets Fe and FeSn, at 1.7 and 2.6 times the measured."}, "notes": ["BoltzTraP2 interpolated the bands from 423 irreducible k-points. The sums over the Fermi surface are at 300 K, without spin–orbit coupling. The plasma frequency is Drude's, unscreened. All electrons are taken to have one mean free path λ, which isn't calculated. Correlations that make electrons heavier are left out."], "values": {"plasma_frequency_eV": 4.53, "rms_fermi_velocity_1e5_m_per_s": 6.58, "resistivity_times_mean_free_path_1e-16_ohm_m2": 16.7, "lowest_plasma_frequency_eV": 2.9, "highest_plasma_frequency_eV": 5.16, "resistivity_times_mean_free_path_along_best_axis_1e-16_ohm_m2": 13.6, "resistivity_times_mean_free_path_along_worst_axis_1e-16_ohm_m2": 31.1}, "structure": {"cell": {"a": 3.343, "c": 14.49}, "sites": [["Sc", "1a", 0, 0, 0], ["Hf", "1a", 0, 0, 0.3346], ["Hf", "1b", "1/3", "2/3", 0.5022], ["Hf", "1b", "1/3", "2/3", 0.8324], ["Sn", "1a", 0, 0, 0.6676], ["Sn", "1b", "1/3", "2/3", 0.1687], ["C", "1c", "2/3", "1/3", 0.4183], ["C", "1c", "2/3", "1/3", 0.9133]], "relaxed_in": "r²SCAN", "starting_structure": "a calculated one from the Open Quantum Materials Database"}, "ground_state": {"method": "r²SCAN", "program": "dft", "energy_above_hull_meV_per_atom": 46, "magnetic_order": "none"}, "notes_on_the_results": {"notes": ["The plasma frequency is 5.16 eV in the ab plane and 2.90 along c, with a root mean square of 4.53. On their own k-mesh, these sums have 0.32 states per eV and atom at the Fermi level.", "The resistivity times λ is 13.6 × 10⁻¹⁶ Ω m² in the ab plane and 31.1 along c, with a harmonic mean of 16.7."]}, "run_times": {"this_property": ["r²SCAN single point with band energies (8 atoms, 432 k-points, bands at 88 k-points): 23 s on 4 vCPUs (AMD EPYC).", "r²SCAN single point with band energies, 4 runs (8 atoms, 432 k-points): from 10 s (bands at 182 k-points) to 24 s (bands at 320 k-points) on 16 vCPUs (AMD EPYC), summing to 80 s.", "BoltzTraP2, band interpolation and Boltzmann transport, 3 runs (8 atoms, 6 bands): from 6 s (88 irreducible k-points) to 9 s (182 irreducible k-points) on 4 vCPUs (AMD EPYC), summing to 22 s.", "Together these used 24 vCPU-minutes."]}}